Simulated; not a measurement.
{"formula": "LiAm(CO3)2", "space_group": "C2/c", "property": "refractive index and optical absorption", "method": {"name": "r²SCAN by independent particles, moved to HSE06's gap, without excitons, local fields, phonons or spin–orbit coupling", "program": "dft", "known_error": "We have no test on magnets, and in our tests on 54 other crystals with direct gaps over 1.2 eV, it missed the refractive index measured below the gap by 3% on average."}, "notes": ["Spin–orbit coupling, which is left out, splits a partly filled f shell, and may change the gap and this spectrum markedly.", "The onsets share the error of HSE06's gap. We have no test on such magnets, and in our tests on four magnetic dioxides of actinides HSE06 missed the measured gap by 0.3 eV on average.", "The remaining notes are on the crystal's structure and ground state.", "Nearly all the compounds of Am from which the hull is built are copies of like elements' compounds, so a missing competing phase is likelier than usual.", "A partly filled 5f shell has several states in r²SCAN, and a calculation can end in one that is up to 0.1 eV per atom above the lowest, with another gap and another ranking of the magnetic orders. In our tests against measurement, r²SCAN bound trivalent americium too weakly, by about 0.8 eV for each Am atom, and tetravalent by 0.4. So it can make americium divalent where it really isn't.", "The ground state's moments on americium are the spins alone, without the orbital moments that spin–orbit coupling brings. In trivalent americium, the usual kind, the orbital moment cancels the spin, so americium may really have no moment.", "r²SCAN puts the filled 5f levels of americium too high and the empty ones too low, so the real gap may be much wider than r²SCAN's, as it was by 1.5 to 2 eV in our tests of three dioxides.", "With spin–orbit coupling a gap in r²SCAN is usually too narrow, so it needn't be nearer the real one than the gap without.", "r²SCAN can choose the wrong magnetic order, or give one to a crystal that really has none."], "caution": "The crystal's structure or ground state is in some doubt; see the notes after the results.", "structure": {"cell": {"a": 9.946, "b": 7.786, "c": 6.779, "beta": 124.16}, "sites": [["Li", "4e", 0, 0.2502, 0.25], ["Am", "4e", 0, 0.8136, 0.25], ["C", "8f", 0.2308, 0.4474, 0.6299], ["O", "8f", 0.1202, 0.3354, 0.5591], ["O", "8f", 0.1199, 0.0822, 0.1931], ["O", "8f", 0.2048, 0.4065, 0.0282]], "relaxed_in": "r²SCAN", "starting_structure": "a guess, made by putting other elements into another crystal's structure, with its cell estimated from like compounds, by learned potentials and a fit to DFT's volumes"}, "values": {"refractive_index_at_long_wavelengths": 1.74, "electronic_permittivity": 3.01, "refractive_index_at_589_nm": 1.76, "refractive_index_at_589_nm_by_polarisation": {"along c": 1.65, "along b": 1.8, "perpendicular to the bc plane": 1.83}, "birefringence_at_long_wavelengths": 0.165, "birefringence_at_589_nm": 0.179, "abbe_number": 36, "onset_of_direct_absorption_at_1_per_μm_eV": 3.5, "onset_above_band_gap_eV": 0.12, "onset_of_direct_absorption_at_10_per_μm_eV": 3.66, "direct_absorption_at_589_nm_per_μm": 0, "efficiency_of_an_ideal_solar_cell_0.5_μm_thick_by_direct_absorption_percent": 1.3}, "ground_state": {"method": "r²SCAN", "program": "dft", "energy_above_hull_meV_per_atom": 0, "magnetic_order": "ferromagnetic", "kind_of_order_is_decided_in_this_method": false}, "notes_on_the_results": {"notes": ["Every transition is moved up by 2.75 eV, which makes the least direct gap 3.39 eV, as in HSE06. That is also its band gap, to within 0.02 eV.", "The transition across r²SCAN's least direct gap, at Γ, is forbidden or nearly so: its Kane energy 2|p|²/m is under 0.01 eV. No transition at that point up to 3.0 eV higher has a mean Kane energy of 1 eV.", "The polarisations' onsets lie close together: their spread, from where one reaches 1 per μm to where all do, is 0.06 eV.", "Up to 10 eV, the mean ε₂, smoothed by 0.1 eV, has peaks of 0.85 at 3.7 eV, 0.20 at 4.5 eV, 0.97 at 5.6 eV and 1.0 at 7.8 eV.", "The shift exceeds the gap that it corrects, so the strength of the absorption near the edge is uncertain. Where that absorption is strong, the index is uncertain too, even at long wavelengths. In a magnet one shift for all transitions is crude, and those within an ion's own shell, which colour many such crystals, are missing. Local fields, which are strong in a molecule or a molecular ion, would lower the index most along its bonds, and can halve the birefringence, though they hardly changed a carbonate's. With Am, spin–orbit coupling could lower the edge by anything from almost nothing to about 1.2 eV, and no value from this spectrum is corrected for that. If p, d or f levels of Am form a band edge, spin–orbit coupling mixes them, which can brighten a weak or forbidden transition, though not one that parity forbids. r²SCAN misplaces the f levels of Am, so the transitions from or to them are unreliable.", "The remaining notes are on the crystal's structure and ground state.", "The magnetic order is undecided, since the lowest states are too close to rank with confidence.", "The gap depends on the order: in r²SCAN and on the same k-points, another state, with opposed spins and no net moment, has a gap that is 0.09 eV wider."]}, "run_times": {"this_property": ["HSE06 single point with band energies, 2 runs (20 atoms, 36 k-points, bands at 5 k-points, spin-polarised): 2.8 to 3.5 min each on 16 vCPUs (Intel Xeon).", "PBEsol+U single point, 2 runs (20 atoms, 16 k-points, spin-polarised): 14 to 17 s each on 4 vCPUs (Intel Xeon).", "PBEsol+U search for the lowest filling of the orbitals (20 atoms, 16 k-points, spin-polarised, light settings): 50 s on 4 vCPUs (Intel Xeon).", "r²SCAN single point with independent-particle optics, 2 runs (20 atoms, 180 k-points, spin-polarised): 65 s (1 k-point for the optics, 49 empty bands) and 10 min (76 empty bands, k·p interpolation between the k-points) on 16 vCPUs (Intel Xeon).", "Together these used 4.8 vCPU-hours."]}}